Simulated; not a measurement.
{"formula": "HfZr2Rh2PdAl3", "space_group": "Amm2", "property": "electric field gradients and quadrupole couplings", "method": {"name": "r²SCAN", "program": "our DFT code", "known_error": "In our tests on 74 crystals, 83 quadrupole couplings of various elements lay typically 10% from the measured ones, and within 25% four times in five, though small ones can be far off."}, "notes": ["The gradients are for atoms at rest. Vzz is the tensor's principal value of largest size. A coupling is the size of eQVzz/h, for the isotope's tabulated quadrupole moment Q (Stone, IAEA, INDC(NDS)-0833, 2021). A site's number counts its element's sites in the structure's order.", "Spin–orbit coupling is left out, which can move the gradients at and beside Hf. In our tests it moved some heavy elements' by next to nothing, and Bi's in Bi₂Se₃ by over half.", "The gradient at Pd is what is left of large parts that cancel. In our repeats of gradients over 0.3 × 10²¹ V/m² that passed our other checks, our DFT code's and VASP's sizes differed by over a quarter at 3 of 36 sites of Pd and 12 of 55 of Pt."], "caution": "Some of these results are doubtful; see the notes after them.", "values": {"sites": {"Hf": {"Vzz_1e21_V_per_m2": 13.6, "asymmetry": 0.27, "isotope": "177Hf", "quadrupole_coupling_size_MHz": 1110, "highest_NQR_line_MHz": 236}, "Zr": {"Vzz_1e21_V_per_m2": 5.13, "asymmetry": 0.46, "isotope": "91Zr", "quadrupole_coupling_size_MHz": 21.8, "highest_NQR_line_MHz": 6.31}, "Rh": {"Vzz_1e21_V_per_m2": 17.5, "asymmetry": 0.02}, "Pd": {"Vzz_1e21_V_per_m2": 7.7, "asymmetry": 0.12, "isotope": "105Pd", "quadrupole_coupling_size_MHz": 123, "highest_NQR_line_MHz": 36.8}, "Al1": {"Vzz_1e21_V_per_m2": 1.26, "asymmetry": 0.7, "Vzz_axis": "along a", "isotope": "27Al", "quadrupole_coupling_size_MHz": 4.48, "highest_NQR_line_MHz": 1.25}, "Al2": {"Vzz_1e21_V_per_m2": 1.14, "asymmetry": 0.51, "Vzz_axis": "along a", "isotope": "27Al", "quadrupole_coupling_size_MHz": 4.04, "highest_NQR_line_MHz": 1.16}}}, "structure": {"cell": {"a": 3.444, "b": 12.448, "c": 7.22}, "sites": [["Hf", "2a", 0, 0, 0], ["Zr", "4d", 0, 0.2042, 0.3879], ["Rh", "4e", 0.5, 0.1654, 0.0915], ["Pd", "2a", 0, 0, 0.5932], ["Al", "2b", 0.5, 0, 0.3314], ["Al", "4e", 0.5, 0.1297, 0.7232]], "relaxed_in": "r²SCAN", "starting_structure": "a calculated one from the Open Quantum Materials Database"}, "ground_state": {"method": "r²SCAN", "program": "our DFT code", "energy_above_hull_meV_per_atom": 4, "magnetic_order": "none"}, "notes_on_the_results": {"notes": ["By Löwdin's projections, Al1's p orbital along the axis of Vzz holds 0.78 electrons, and the two across it 0.85 each on average; Al2's p orbital along the axis of Vzz holds 0.78 electrons, and the two across it 0.85 each on average. These counts move charge from anions to cations, so they compare only between sites with like neighbours, and to about 0.03 electron. In our tests an imbalance of under 0.2 electron followed the gradient poorly.", "At Hf, Zr, Rh and Pd, a coarser mesh of k-points may change the gradient by up to a quarter, or by 0.04 × 10²¹ V/m² where it is small."]}, "run_times": {"this_property": ["Our DFT code, r²SCAN single point with electric field gradients, 2 runs (9 atoms): 16 s (1,248 k-points) and 37 s (2,880 k-points) on 16 vCPUs (AMD EPYC).", "Our DFT code, r²SCAN single point (9 atoms, 576 k-points): 46 s on 4 vCPUs (AMD EPYC).", "Together these used 17 vCPU-minutes."]}}